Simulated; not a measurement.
{"formula": "Ba7AsS5", "space_group": "Cmcm", "property": "band gap", "method": {"name": "HSE06, without phonons or spin–orbit coupling", "program": "dft", "known_error": "In our tests HSE06 left no gap in two magnets that are measured to have one of about 1 eV or more."}, "notes": ["The calculation keeps the crystal's symmetry, so it could miss a gap that needs orbitals or charges to order, or atoms to pair.", "The remaining notes are on the crystal's structure and ground state.", "r²SCAN+rVV10 can give a metal moments that are too large, or that the real one lacks, and can choose the wrong order."], "caution": "The crystal's structure or ground state is in some doubt; see the notes after the results.", "structure": {"cell": {"a": 4.548, "b": 14.842, "c": 26.621}, "sites": [["Ba", "4c", 0, 0.456, 0.25], ["Ba", "8f", 0, 0.089, 0.6086], ["Ba", "8f", 0, 0.1839, 0.1786], ["Ba", "8f", 0, 0.3635, 0.5356], ["As", "4c", 0, 0.7943, 0.25], ["S", "4a", 0, 0, 0], ["S", "8f", 0, 0.2737, 0.0731], ["S", "8f", 0, 0.4555, 0.6423]], "relaxed_in": "r²SCAN+rVV10", "starting_structure": "a calculated one from the Alexandria database"}, "values": {"band_gap_eV": 0.0}, "ground_state": {"method": "r²SCAN+rVV10", "program": "dft", "energy_above_hull_meV_per_atom": 31, "band_gap_eV": 0.0, "magnetic_order": "ferromagnetic", "kind_of_order_is_decided_in_this_method": false}, "notes_on_the_results": {"notes": ["The bands touch, cross or nearly do, so any gap is under 0.05 eV.", "The band edges aren't followed once the gap has closed, so how far the bands overlap or have crossed is unknown.", "It isn't counted as a half-metal in HSE06: the minority spin has a gap of 1.41 eV, but the Fermi level lies at or beyond its upper edge.", "The remaining notes are on the crystal's structure and ground state.", "The magnetic order is undecided, since a rougher run with opposed spins, which are slight within the atomic spheres, ended near or below parallel spins and wasn't followed up.", "The ground state's Fermi level lies about 0.3 eV above a gap of about 0.8 eV, with 2 electrons between them for every 26 atoms."]}, "run_times": {"this_property": ["HSE06 single point with band energies (26 atoms, 15 k-points, bands at 9 k-points, spin-polarised): 2.9 min on 32 vCPUs (Intel Xeon)."]}}